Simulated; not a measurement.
{"formula": "Ba2SrSnO", "space_group": "Imma", "property": "surface energy and work function", "of": {"face": "(1 0 1)", "terminations": ["half a plane of Sr, with Ba2O2 at 0.13 Å beneath it as cut", "half a plane of Sr, with Ba2Sn2 at 2.57 Å beneath it as cut"]}, "method": {"name": "r²SCAN+rVV10 on a slab", "program": "dft", "known_error": "In our r²SCAN tests, work functions were 0.2 eV too low on average and up to 0.7 (37 faces of 16 crystals), and five elements' mean surface energies within 21% of measurement; compounds' are untested."}, "notes": ["The surface stress is rough: in our test on one face of a metal, it went from 0.8 to 1.9 N/m with the mesh and the thickness.", "The cut leaves half of one plane on each side, and a face that ends in a whole plane can have very different values.", "The cut breaks 7.1 Ba–Sn (3.71 to 3.81 Å), 7.1 Sr–Sn (3.60 to 4.05 Å), 3.5 Ba–O (2.70 Å) and 1.8 Sr–O (2.62 Å) bonds per nm², for the two new faces together.", "The slab's two sides differ, so its energy and stress are their means, and any pair of numbers is in the order of the terminations.", "The slab is bare and stoichiometric. A learned potential (PET-OMat) chose its cut and starting positions, from which r²SCAN+rVV10 relaxed it, with its middle held. A reconstruction may have been missed, and no other thickness was tried.", "The values leave out spin–orbit coupling."], "caution": "The crystal's structure or ground state is in some doubt; see the notes after the results.", "values": {"mean_surface_energy_J_per_m2": 0.82, "work_function_eV": [2.35, 2.49], "mean_tensile_surface_stress_averaged_over_directions_N_per_m": 0.5, "outer_atoms_move_out_from_slab_middle_A": [{"Sr": -0.08}, {"Sr": -0.62}]}, "structure": {"cell": {"a": 7.627, "b": 10.451, "c": 7.654}, "sites": [["Ba", "8g", 0.25, 0.0105, 0.25], ["Sr", "4e", 0, 0.25, 0.9766], ["Sn", "4e", 0, 0.25, 0.5057], ["O", "4a", 0, 0, 0]], "relaxed_in": "r²SCAN+rVV10", "starting_structure": "a calculated one, made by putting other elements into a structure from the Materials Project or the Crystallography Open Database and relaxing it with the learned potential PET-OMat", "slab": {"atoms": 60, "thickness_A": 16.2, "surface_cell": {"a": 7.52, "b": 15.03, "gamma": 88.1}}}, "ground_state": {"method": "r²SCAN+rVV10", "program": "dft", "energy_above_hull_meV_per_atom": 24, "magnetic_order": "none"}, "notes_on_the_results": {"notes": ["Another cut of this face gives 0.78 J/m², as the mean of its two sides.", "The remaining notes are on the crystal's structure and ground state.", "The ground state's bands, in r²SCAN+rVV10, touch or overlap only slightly, and that functional can close a real gap."]}, "run_times": {"this_property": ["The learned potential PET-OMat, first guess at the structure, which DFT may not use (10 atoms): 7 s on 4 vCPUs (AMD EPYC).", "The learned potential PET-OMat, screening and relaxations of candidate slabs, 3 runs (at most 112 atoms): from 70 s (1 face) to 7.1 min (12 faces) on 16 vCPUs (AMD EPYC), summing to 10 min.", "r²SCAN+rVV10 relaxation in a fixed cell, 6 runs (cell with vacuum): from 99 s (30 atoms, 25 k-points, 4 steps) to 11 min (60 atoms, 15 k-points, 7 steps) on 16 vCPUs (Intel Xeon), summing to 25 min.", "r²SCAN+rVV10 single point, 11 runs: from 38 s (10 atoms, 704 k-points) to 4.2 min (60 atoms, 40 k-points, cell with vacuum) on 16 vCPUs, summing to 23 min.", "Together these used 15 vCPU-hours.", "These runs were for 6 cuts of its faces together."]}}